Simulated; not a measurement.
{"formula": "Rb2WCl2F4", "space_group": "C2/m", "property": "Bader charges", "method": {"name": "r²SCAN+U (U = 3 eV on W), with Bader's analysis of the density", "program": "our DFT code", "known_error": "In our tests on over 100 crystals, our DFT code's and VASP's mean charges of an element differed by 0.01 e in the median, and by about 0.3 e at most, in perchlorates, where our DFT code's match a calculation with all the electrons."}, "notes": ["A Bader charge is not an oxidation state: in a salt it's usually smaller, and in an alloy it also counts how the atoms share the space.", "Our own script averages the atoms' charges, and gives any maximum of the density on a bond between two like atoms of a non-metal or metalloid to those atoms.", "The values leave out spin–orbit coupling.", "The remaining notes are on the crystal's structure and ground state.", "The gap in r²SCAN+U may be too narrow, but a U on Mo or W can also open a gap in a crystal that is really a metal.", "The magnetic orders were compared without spin–orbit coupling, which is strong on W, and can change which is lowest.", "r²SCAN+U can choose the wrong magnetic order, or give one to a crystal that really has none."], "caution": "The crystal's structure or ground state is in some doubt; see the notes after the results.", "structure": {"cell": {"a": 12.167, "b": 6.243, "c": 5.169, "beta": 93.28}, "sites": [["Rb", "4i", 0.3598, 0, 0.3432], ["W", "2a", 0, 0, 0], ["Cl", "4i", 0.1826, 0, 0.823], ["F", "8j", 0.0496, 0.2266, 0.2397]], "relaxed_in": "r²SCAN+U (U = 3 eV on W)", "starting_structure": "a calculated one from the Alexandria database"}, "values": {"mean_charges_e": {"Rb": 0.9, "W": 2.58, "Cl": -0.7, "F": -0.75}, "mean_basin_volumes_Å3": {"Rb": 26.7, "W": 11.8, "Cl": 31.7, "F": 16.8}}, "ground_state": {"method": "r²SCAN+U", "program": "our DFT code", "energy_above_hull_meV_per_atom": 0, "magnetic_order": "antiferromagnetic", "kind_of_order_is_decided_in_this_method": false}, "notes_on_the_results": {"notes": ["The remaining notes are on the crystal's structure and ground state.", "The magnetic order is undecided, since the lowest states are too close to rank with confidence.", "The gap depends on the order: in r²SCAN+U and on the same k-points, another state, with a net moment of 2.0 μB per formula unit, has a gap that is 0.12 eV narrower."]}, "run_times": {"this_property": ["Our DFT code, r²SCAN+U single point with Bader charges (18 atoms, 96 k-points, spin-polarised): 26 s on 16 vCPUs (Intel Xeon)."]}}